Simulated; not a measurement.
{"formula": "C6H4FeN3O4S", "space_group": "P-1", "property": "altermagnetism and spin splitting", "method": {"name": "r²SCAN+rVV10", "program": "dft", "known_error": "Its classing of a given order agreed with a second analysis for all 137 antiferromagnets in our tests, so it is as sure as the calculated order and structure."}, "notes": ["The remaining notes are on the crystal's structure and ground state.", "Without a U, the gap in r²SCAN+rVV10 of a compound with moments on an open d shell can be several times too narrow.", "r²SCAN+rVV10 can choose the wrong magnetic order, or give one to a crystal that really has none."], "structure": {"cell": {"a": 6.471, "b": 8.079, "c": 9.381, "alpha": 74.91, "beta": 72.03, "gamma": 78.02}, "sites": [["Fe", "2i", 0.0795, 0.1519, 0.471], ["C", "2i", 0.2475, 0.2967, 0.8864], ["C", "2i", 0.2645, 0.1262, 0.8757], ["C", "2i", 0.3439, 0.8879, 0.2312], ["C", "2i", 0.3556, 0.719, 0.2168], ["C", "2i", 0.4397, 0.37, 0.84], ["C", "2i", 0.4664, 0.0334, 0.8176], ["O", "2i", 0.1733, 0.5227, 0.5782], ["O", "2i", 0.2484, 0.6381, 0.8753], ["O", "2i", 0.3988, 0.3991, 0.1648], ["O", "2i", 0.4962, 0.2102, 0.4596], ["N", "2i", 0.083, 0.6638, 0.5601], ["N", "2i", 0.331, 0.1667, 0.4694], ["N", "2i", 0.4284, 0.5485, 0.8508], ["H", "2i", 0.0915, 0.3703, 0.9313], ["H", "2i", 0.1186, 0.064, 0.9117], ["H", "2i", 0.2107, 0.6558, 0.2506], ["H", "2i", 0.4764, 0.8998, 0.8116], ["S", "2i", 0.0807, 0.0047, 0.299]], "relaxed_in": "r²SCAN+rVV10", "starting_structure": "a measured one from the Crystallography Open Database"}, "values": {"is_altermagnet": false, "largest_spin_moment_within_a_sphere_μB": 1.26}, "ground_state": {"method": "r²SCAN+rVV10", "program": "dft", "energy_above_hull_meV_per_atom": 565, "magnetic_order": "antiferromagnetic"}, "notes_on_the_results": {"notes": ["In the calculated order, spins are opposed in all of the Fe–Fe pairs at 2.72 Å. The real crystal's pattern can be another.", "It isn't an altermagnet, since an inversion takes one spin's atoms to the other's, which makes the two spins' bands the same at every k-point. None of the orders that were searched is one.", "The remaining notes are on the crystal's structure and ground state.", "Its volume ends 6% smaller than in the measured structure from which it began. The calculation leaves out thermal and zero-point expansion."]}}